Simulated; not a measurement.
{"formula": "LuGaO3", "space_group": "Pnma", "property": "spin–orbit splittings at the band edges", "method": {"name": "r²SCAN with spin–orbit coupling", "program": "dft", "known_error": "In our tests on 11 semiconductors with no atom heavier than tellurium, r²SCAN's split-off energies were typically 5% under the measured ones (in Carrier and Wei, arXiv:cond-mat/0403409), while its gaps are usually too narrow, and its spin splittings have had only one test against measurement (Sakano et al., arXiv:1205.3005)."}, "notes": ["The bands, and so the gap, were made self-consistent with spin–orbit coupling, with no atom moved.", "The crystal has an inversion, which with time reversal keeps every level twofold, so no band's spins are split.", "r²SCAN puts lutetium's filled 4f level too high, so it may form the valence top here or mix into it, where a real crystal's doesn't.", "The remaining notes are on the crystal's structure and ground state.", "Another structure of this formula, one from the Materials Project in space group P6_3cm, lies 22 meV per atom below the crystal.", "The gap in r²SCAN is typically 20 to 30% too narrow, by our tests."], "values": {"r²SCAN_gap_without_the_coupling_eV": 4.71, "r²SCAN_gap_with_the_coupling_eV": 4.66, "valence_top_at": "Γ", "conduction_bottom_at": "Γ", "valence_spin_splitting_meV": 0, "valence_spin_splitting_coefficient_α_eV_Å": 0, "conduction_spin_splitting_meV": 0, "conduction_spin_splitting_coefficient_α_eV_Å": 0}, "structure": {"cell": {"a": 5.498, "b": 7.494, "c": 5.176}, "sites": [["Lu", "4c", 0.0712, 0.25, 0.4793], ["Ga", "4a", 0, 0, 0], ["O", "4c", 0.4581, 0.25, 0.6173], ["O", "8d", 0.1938, 0.5594, 0.6911]], "relaxed_in": "r²SCAN", "starting_structure": "a calculated one from the Open Quantum Materials Database"}, "ground_state": {"method": "r²SCAN", "program": "dft", "energy_above_hull_meV_per_atom": 35, "magnetic_order": "none"}, "notes_on_the_results": {"notes": ["Without the coupling, neither edge is a threefold level that lies clear of the other bands, so no split-off energy is given."]}, "run_times": {"this_property": ["r²SCAN+SOC single point with band energies (20 atoms, 54 k-points, with a search for the band edges over many further k-points): 26 s on 16 vCPUs (AMD EPYC)."]}}